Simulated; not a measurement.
{"material": "amorphous Ta₅₈Bi₂₅Zn₉Ti₈ oxide", "nominal_atomic_percent": {"Bi": 8.13, "O": 67.48, "Ta": 18.86, "Ti": 2.6, "Zn": 2.93}, "how_its_cells_were_made": "The learned potential PET-MAD-S 1.6 cooled 6 melts of about 100 atoms (starting temperature 4100 to 4500 K) at 91 to 99 K/ps, with its pressure corrected to DFT's, to 45% of their starting temperature, and then to 300 K in a few ps. VASP, in r²SCAN+rVV10 without spin, then relaxed each glass's atoms and volume at 0 K. Springs kept the hot anions from pairing. So fast a quench leaves more disorder than a real glass has, and the composition may really crystallise or unmix.", "cell": "Number 5 of 6. One cell's values scatter about the glass's.", "atoms_in_the_cell": {"Bi": 7, "O": 67, "Ta": 19, "Ti": 3, "Zn": 3}, "structure": {"method": "A learned potential's quench, last relaxed in r²SCAN+rVV10 by our DFT code.", "cubic_cell_side_angstrom": 11.04, "positions_angstrom": {"Bi": [[1.04, 9.51, 9.21], [6.76, 0.81, 2.16], [10.59, 2.3, 8.86], [4.39, 7.85, 10.88], [7.24, 5.66, 5.8], [10.44, 8.8, 3.38], [2.31, 3.62, 0.13]], "O": [[3.14, 10.32, 5.21], [10.22, 10.0, 6.58], [9.56, 4.25, 2.15], [0.86, 8.59, 4.94], [3.23, 3.4, 4.71], [3.23, 5.25, 10.11], [2.19, 3.97, 2.61], [0.23, 2.15, 2.82], [7.86, 3.91, 10.94], [8.21, 4.34, 4.39], [3.99, 1.38, 6.19], [8.4, 1.84, 2.95], [2.1, 0.97, 0.36], [6.26, 1.38, 5.73], [1.6, 0.21, 7.66], [2.53, 5.69, 7.36], [1.5, 2.48, 6.4], [8.0, 0.46, 7.72], [6.39, 6.87, 10.38], [5.57, 5.99, 7.37], [10.2, 0.13, 9.71], [1.68, 8.62, 7.28], [6.03, 7.65, 5.44], [4.16, 7.34, 8.77], [5.25, 10.22, 3.9], [4.84, 9.74, 7.23], [1.83, 2.88, 9.07], [3.79, 0.92, 9.03], [3.69, 7.47, 5.88], [7.78, 9.93, 2.63], [1.46, 9.95, 2.52], [0.73, 0.62, 4.9], [0.12, 3.77, 4.59], [10.5, 4.55, 9.33], [8.64, 7.93, 4.39], [10.69, 8.87, 0.42], [3.39, 8.23, 3.4], [3.74, 5.87, 2.82], [9.64, 8.09, 8.7], [8.15, 9.07, 10.71], [8.57, 3.07, 8.15], [5.3, 1.45, 0.17], [5.55, 4.17, 9.36], [2.55, 1.14, 3.18], [1.69, 6.13, 4.5], [0.83, 7.04, 9.63], [5.95, 7.61, 3.02], [2.82, 9.5, 10.31], [11.01, 6.34, 6.84], [5.26, 5.11, 4.74], [4.07, 10.46, 1.6], [10.35, 0.03, 1.61], [11.01, 6.93, 2.51], [5.42, 2.75, 3.73], [4.48, 3.75, 1.28], [8.36, 5.98, 8.49], [5.36, 9.73, 10.39], [9.26, 2.0, 5.5], [9.59, 6.31, 10.94], [7.01, 10.02, 5.57], [3.97, 3.52, 7.36], [6.62, 3.63, 6.55], [2.1, 7.11, 1.17], [6.95, 8.42, 7.95], [7.94, 0.75, 0.39], [10.54, 2.64, 10.98], [0.66, 5.09, 0.88]], "Ta": [[9.27, 10.55, 0.13], [9.65, 4.3, 0.32], [10.35, 6.32, 8.57], [2.76, 1.9, 7.76], [1.78, 6.96, 6.24], [1.49, 2.47, 4.5], [0.91, 10.22, 6.08], [7.06, 8.85, 4.0], [4.16, 5.19, 8.47], [7.75, 7.7, 9.48], [4.14, 0.05, 10.74], [1.07, 0.72, 1.89], [3.26, 10.06, 3.26], [1.74, 5.86, 2.63], [5.06, 10.79, 5.75], [0.27, 7.13, 0.44], [9.44, 3.15, 3.76], [5.03, 3.02, 5.57], [7.91, 1.97, 6.73]], "Ti": [[4.62, 6.99, 4.16], [5.08, 7.87, 7.21], [4.16, 4.02, 3.01]], "Zn": [[8.34, 9.73, 7.06], [5.9, 3.28, 0.01], [7.42, 4.37, 9.01]]}}, "density": {"method": "The volume that VASP's r²SCAN+rVV10 gave after the learned potential's quench.", "known_error": "It was 4% from the measured density (root mean square) in 45 oxide glasses and dense films.", "g_per_cm3": 7.79}, "thermal_conductivity": {"method": "Calculated by the harmonic theory of Allen and Feldman, in r²SCAN+rVV10 without spin, by our plane-wave PAW DFT code. That relaxed the cell's atoms again at its volume, to 0.003 eV/Å, and found its force constants by perturbation theory, at 500 eV and Γ. They were interpolated to 4×4×4 wavevectors, with the long-ranged forces of the Born charges. A mode's diffusivity sums its couplings to the others by the heat flux, and we gave that sum's delta function a Gaussian's standard deviation of 1 meV, which is four spacings of the lower half of the modes. The modes have Bose–Einstein statistics, and the structure is frozen at every temperature. Anharmonicity, the long free paths of sound waves, any electrons' heat and a film's interfaces are left out.", "known_error": "It usually reads low, and it failed its check on films. For about 55 bulk oxide glasses at room temperature, it gave a median 0.8 of the measured value, and 0.65 to 1.1 for eight in ten. About a quarter of those were measured as diffusivities, which we multiplied by our own heat capacities. For 19 oxide and nitride films the median was 0.8 too, but that range was 0.5 to 1.6, and it predicted the changes between one laboratory's films no better than assuming none. In–Zn and In–Ga–Zn oxides read 0.45 to 0.75, and no oxide of Hf or Zr could be checked. Other temperatures are nearly unchecked, and the cold values can be much lower still, as Si₃N₄'s was at 100 K.", "at_300_k_w_per_m_k": 0.63, "along_x_y_and_z_at_300_k_w_per_m_k": [0.604, 0.65, 0.637], "by_temperature_w_per_m_k": {"100 K": 0.323, "150 K": 0.439, "200 K": 0.523, "250 K": 0.585, "300 K": 0.63, "400 K": 0.688, "500 K": 0.722, "600 K": 0.742}}, "dielectric_response": {"method": "Perturbation theory in r²SCAN+rVV10 by our DFT code, on a shifted 2×2×2 mesh, with the ions' part from the harmonic modes at Γ. One soft mode can dominate that part in a cell.", "known_error": "These weren't themselves checked against measurements. In 356 oxide cells both constants were a median 2% above those of a method in VASP, whose static constant erred by about 25% against measured oxides. That one was 1.6 to 1.8 times too high for five of nine films with much La or Zr, and only 0.4 to 0.6 of the four highest measured constants, those of Nb₂O₅, SrTa₂O₆, LaLuO₃ and a bismuth borate.", "electronic_dielectric_constant": 4.7, "static_dielectric_constant": 21.9, "mean_born_charges_e": {"Bi": 4.53, "O": -2.51, "Ta": 6.0, "Ti": 4.92, "Zn": 2.54}}, "run_times": ["r²SCAN+rVV10 relaxation, perturbation theory with a field and Allen–Feldman sums in our DFT code (99 atoms): 639 s on 16 vCPUs (AMD EPYC)."]}